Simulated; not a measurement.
{"formula": "ZrCo6Zn5", "space_group": "Cmmm", "property": "electric field gradients and quadrupole couplings", "method": {"name": "r²SCAN", "program": "dft", "known_error": "In our tests on 74 crystals, none a known magnet or with a U, 83 quadrupole couplings lay typically 10% from the measured ones, but small ones can be far off, and in four salts with nearly degenerate d orbitals Fe's Mössbauer splittings were mostly 1.6 to 3 times too large."}, "notes": ["The gradients are for atoms at rest. Vzz is the tensor's principal value of largest size. A coupling is the size of eQVzz/h, for the isotope's tabulated quadrupole moment Q (Stone, IAEA, INDC(NDS)-0833, 2021). A site's number counts its element's sites in the structure's order.", "The gradients are those of the magnetic state, whose order, uneven filling of the orbitals or slight distortion can give a site a gradient or an asymmetry that the structure's symmetry forbids. Where it makes a site's atoms differ, the largest is given. An NQR line leaves out the hyperfine field of that order, which would split it.", "The remaining notes are on the crystal's structure and ground state.", "r²SCAN puts the magnetic metals Cr, Fe and Co too low in energy beside many of their compounds, so one that has been made can seem unstable, most of all where that element is among its competing phases.", "r²SCAN can give a metal moments that are too large, or that the real one lacks, and can choose the wrong order."], "caution": "Some of these results are doubtful; see the notes after them.", "values": {"sites": {"Zr": {"Vzz_1e21_V_per_m2": -2.46, "asymmetry": 0.22, "isotope": "91Zr", "quadrupole_coupling_size_MHz": 10.5, "highest_NQR_line_MHz": 3.11}, "Co1": {"Vzz_1e21_V_per_m2": -1.24, "asymmetry": 0.17, "Vzz_axis": "along b", "isotope": "59Co", "quadrupole_coupling_size_MHz": 12.6, "highest_NQR_line_MHz": 2.69}, "Co2": {"Vzz_1e21_V_per_m2": 1.01, "asymmetry": 0.24, "Vzz_axis": "at 88° to its shortest bond (to Zn)", "isotope": "59Co", "quadrupole_coupling_size_MHz": 10.3, "highest_NQR_line_MHz": 2.19}, "Zn1": {"Vzz_1e21_V_per_m2": 1.7, "asymmetry": 0.03, "isotope": "67Zn", "quadrupole_coupling_size_MHz": 5.0, "highest_NQR_line_MHz": 1.5}, "Zn2": {"Vzz_1e21_V_per_m2": 1.08, "asymmetry": 0.73, "isotope": "67Zn", "quadrupole_coupling_size_MHz": 3.18, "highest_NQR_line_MHz": 0.881}, "Zn3": {"Vzz_1e21_V_per_m2": -1.23, "asymmetry": 0.03, "isotope": "67Zn", "quadrupole_coupling_size_MHz": 3.62, "highest_NQR_line_MHz": 1.09}}}, "structure": {"cell": {"a": 4.169, "b": 12.508, "c": 5.832}, "sites": [["Zr", "2a", 0, 0, 0], ["Co", "4l", 0, 0.5, 0.2611], ["Co", "8n", 0, 0.1741, 0.2586], ["Zn", "2d", 0, 0, 0.5], ["Zn", "4i", 0, 0.3357, 0], ["Zn", "4j", 0, 0.3398, 0.5]], "relaxed_in": "r²SCAN", "starting_structure": "a guess, made by putting other elements into a known structure and scaling its cell"}, "ground_state": {"method": "r²SCAN", "program": "dft", "energy_above_hull_meV_per_atom": 147, "magnetic_order": "antiferromagnetic"}, "notes_on_the_results": {"notes": ["By Löwdin's projections, Co1's d orbitals hold 8.03 electrons, and dxy + dx²−y² − (dxz + dyz)/2 − dz² is −0.06, with z along the axis of Vzz; Co2's d orbitals hold 7.95 electrons, and dxy + dx²−y² − (dxz + dyz)/2 − dz² is +0.04, with z along the axis of Vzz. These counts move charge from anions to cations, so they compare only between sites with like neighbours, and to about 0.03 electron. A positive imbalance makes Vzz more positive, but uneven p orbitals, which aren't counted, often outweigh it.", "At Zr, Zn1, Zn2 and Zn3, a coarser mesh of k-points may change the gradient by up to a quarter, or by 0.04 × 10²¹ V/m² where it is small."]}, "run_times": {"this_property": ["r²SCAN single point with electric field gradients, 2 runs (24 atoms, spin-polarised): 85 s (288 k-points) and 2.2 min (648 k-points) on 16 vCPUs (AMD EPYC).", "r²SCAN single point (24 atoms, 288 k-points, spin-polarised): 2.2 min on 16 vCPUs (AMD EPYC).", "Together these used 93 vCPU-minutes."]}}